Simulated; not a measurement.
{"formula": "PtSO4", "space_group": "P4_2/m", "property": "Seebeck coefficient against doping and temperature", "of": {"carriers": "holes"}, "method": {"name": "Boltzmann equation at a constant relaxation time, on HSE06's bands with spin–orbit coupling, as our own script fitted them to its levels and r²SCAN's", "program": "The DFT code and BoltzTraP2 26.3.1", "known_error": "In our only tests with gaps over 1 eV in r²SCAN, on three oxides and TiCoSb, whose gaps reach 2.2 eV, it fell short of all 14 measured coefficients, typically by a third. Our checks add no k-points between the lines that a note describes, so a value can occasionally be off by several times what they show, above all where many bands cross near an edge, as in a supercell."}, "notes": ["Each mass is that of one parabolic band with as many holes and the same conductivity or Seebeck coefficient.", "The values without an axis are for grains of all orientations side by side.", "While one sign of carrier conducts, the coefficient depends on how the relaxation time changes with energy, and not on its length. The second set of values has scattering in proportion to the density of states, which in doped crystals missed measurements by more, nearly always falling short, and sometimes had the wrong sign.", "Doping only moves the Fermi level in the static crystal's bands, which is crude at 10²¹ per cm³. Phonon drag and polarons are left out, and whether the crystal can be so doped or so heated isn't calculated.", "The remaining notes are on the crystal's structure and ground state.", "In our tests on compounds of Rh, Ir, Pd, Pt or Au with oxygen or a halogen, the gap in r²SCAN was typically 30 to 50% narrower than HSE06's, which may itself be too wide.", "With spin–orbit coupling a gap in r²SCAN is usually too narrow, so it needn't be nearer the real one than the gap without."], "caution": "Some of these results are doubtful; see the notes after them.", "values": {"net_doping_per_cm3": [1e+18, 1e+19, 1e+20, 1e+21], "seebeck_coefficient_microvolt_per_K": {"300 K": [699, 502, 309, 145], "600 K": [798, 600, 403, 211], "900 K": [837, 639, 440, 244]}, "seebeck_coefficient_with_scattering_by_density_of_states_microvolt_per_K": {"300 K": [609, 412, 220, 76], "600 K": [726, 528, 332, 151], "900 K": [787, 589, 391, 201]}, "seebeck_coefficient_by_axis_microvolt_per_K": {"a": {"300 K": [708, 510, 317, 150], "600 K": [803, 605, 407, 215], "900 K": [840, 641, 443, 246]}, "c": {"300 K": [643, 445, 251, 86], "600 K": [742, 543, 346, 160], "900 K": [796, 598, 400, 208]}}, "conductivity_over_relaxation_time_1e18_per_ohm_m_s": {"300 K": [0.0072, 0.072, 0.71, 6.3], "600 K": [0.0054, 0.054, 0.53, 5.0], "900 K": [0.0042, 0.042, 0.42, 4.0]}, "conductivity_over_relaxation_time_by_axis_1e18_per_ohm_m_s": {"a": {"300 K": [0.0094, 0.094, 0.93, 8.7], "600 K": [0.0074, 0.074, 0.74, 7.0], "900 K": [0.0059, 0.059, 0.59, 5.6]}, "c": {"300 K": [0.0027, 0.027, 0.25, 1.5], "600 K": [0.0012, 0.012, 0.12, 0.95], "900 K": [0.00077, 0.0077, 0.076, 0.66]}}, "fermi_level_below_the_valence_band_top_eV": {"300 K": [-0.14, -0.08, -0.02, 0.06], "600 K": [-0.35, -0.23, -0.11, 0.02], "900 K": [-0.59, -0.41, -0.23, -0.04]}, "conductivity_mass_in_electron_masses": {"300 K": [3.9, 3.9, 4.0, 4.5], "600 K": [5.2, 5.2, 5.3, 5.7], "900 K": [6.7, 6.7, 6.8, 7.1]}, "seebeck_mass_in_electron_masses": {"300 K": [4.9, 4.9, 5.1, 5.8], "600 K": [5.3, 5.3, 5.3, 5.3], "900 K": [4.8, 4.8, 4.8, 4.6]}, "highest_power_factor_over_relaxation_time_1e10_W_per_m_K2_s": {"300 K": 13, "600 K": 22, "900 K": 23}, "doping_at_that_power_factor_per_cm3": {"300 K": 1e+21, "600 K": 1e+21, "900 K": 1e+21}, "seebeck_coefficient_at_that_power_factor_microvolt_per_K": {"300 K": 145, "600 K": 211, "900 K": 244}, "gap_of_these_bands_eV": 3.98}, "structure": {"cell": {"a": 4.321, "c": 8.829}, "sites": [["Pt", "2c", 0, 0.5, 0], ["S", "2e", 0, 0, 0.25], ["O", "8k", 0.1874, 0.2173, 0.1571]], "relaxed_in": "r²SCAN", "starting_structure": "a calculated one from the Open Quantum Materials Database"}, "ground_state": {"method": "r²SCAN", "program": "dft", "energy_above_hull_meV_per_atom": 0, "magnetic_order": "none"}, "notes_on_the_results": {"notes": ["The bands are r²SCAN's, corrected by a fit to HSE06's own levels at 41 k-points. Near the edges the fit misses a point that is left out of it by about 3 meV, on average.", "The bands have a gap of 3.98 eV, against a gap of 2.48 eV in r²SCAN with spin–orbit coupling.", "Within 0.3 eV of their top, the valence bands have maxima at M (one valley), at M (one valley, 0.04 eV lower) and at X (2 valleys, 0.24 eV lower). Valleys with a barrier of under 15 meV between them count as one. Where two bands cross, the interpolation can make the crossing look like a valley.", "The sums count the calculated bands' states within 1.2 eV of the band edges, with BoltzTraP2's limit on the Fermi function's argument (fd._FD_XMAX) set to 60. For the second set, our script finds the mean squared velocity at each energy in bins of 0.005 meV, on up to eight randomly shifted k-meshes.", "BoltzTraP2 interpolated the bands from 210 k-points that symmetry leaves distinct, and misses further points near the edges by about 1 meV. The crystal's lattice planes lie up to 8.8 Å apart, so each k-point near a band edge was put on a line of 12 across the zone, at right angles to those planes. As a check, the sums were repeated with lines of half as many, and with a Fourier series that is smoother from one line to the next, each time with other random shifts. That changes the given tables of Seebeck coefficients and conductivities by 1% or less, with a coefficient's size taken as at least 86 μV/K and at most 500.", "The highest power factor is sought among the dopings of 10¹⁷ to 10²¹ per cm³ that give the coefficient the carriers' own sign, and leave the Fermi level within 0.5 eV of the gap. At 300, 600 and 900 K it is still rising at one of those limits.", "The remaining notes are on the crystal's structure and ground state.", "An estimate puts this formula's other structure higher. It rests on a stored DFT result in the DFT code's r²SCAN+rVV10, shifted by a fit to the scale of the DFT code's r²SCAN. Only the shift depends on a structure that a learned potential relaxed."]}, "run_times": {"this_property": ["r²SCAN+SOC single point with band energies, 4 runs (12 atoms, 64 k-points): from 7 s (bands at 7 k-points) to 12 s (bands at 67 k-points) on 16 vCPUs (AMD EPYC), summing to 38 s.", "Gaussian-process model of a hybrid's correction to the bands, 3 runs: 1 s each on 4 vCPUs (AMD EPYC), summing to 3 s.", "HSE06+SOC single point with band energies, 2 runs (12 atoms, 32 k-points, light settings): 69 s (bands at 13 k-points) and 83 s (bands at 18 k-points) on 16 vCPUs (AMD EPYC).", "r²SCAN+SOC single point with band energies (12 atoms, 64 k-points, bands at 152 k-points): 21 s on 16 vCPUs (Intel Xeon).", "BoltzTraP2, band interpolation and Boltzmann transport, 3 runs (12 atoms, 8 bands): from 14 s (210 irreducible k-points) to 16 s (114 irreducible k-points) on 4 vCPUs (AMD EPYC), summing to 45 s.", "BoltzTraP2, band interpolation and search for valleys (12 atoms, 8 bands, 64 irreducible k-points): 2 s on 4 vCPUs (AMD EPYC).", "Together these used 60 vCPU-minutes."]}}